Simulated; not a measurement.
{"formula": "K3CdF6", "space_group": "P-1", "property": "band gap", "method": {"name": "HSE06, without phonons or spin–orbit coupling", "program": "dft", "known_error": "We have no test on such magnets, and in our tests on 44 magnetic insulators of 3d metals HSE06 missed the measured gap by 0.7 eV on average."}, "notes": ["The least direct gap is taken within one spin.", "HSE06's band edges were sought on its k-mesh, at points where the ground state's bands lie at or near their edges, and where its own levels pointed to a narrower gap. So a place that symmetry doesn't fix is usually taken from those bands, and is only rough.", "Coordinates of k are in the reciprocal axes of the conventional cell.", "The remaining notes are on the crystal's structure and ground state.", "Without a U, r²SCAN can turn an insulating oxide or halide with moments into a metal.", "r²SCAN can give a metal moments that are too large, or that the real one lacks, and can choose the wrong order."], "caution": "The crystal's structure or ground state is in some doubt; see the notes after the results.", "structure": {"cell": {"a": 6.377, "b": 5.861, "c": 6.421, "alpha": 63.99, "beta": 62.11, "gamma": 60.88}, "sites": [["K", "1a", 0, 0, 0], ["K", "2i", 0.2186, 0.2466, 0.2782], ["Cd", "1h", 0.5, 0.5, 0.5], ["F", "2i", 0.1963, 0.7238, 0.3367], ["F", "2i", 0.2429, 0.3275, 0.8251], ["F", "2i", 0.3725, 0.81, 0.6478]], "relaxed_in": "r²SCAN", "starting_structure": "a calculated one from the Alexandria database"}, "values": {"band_gap_eV": 0.83, "gap_type": "indirect", "valence_top_at": "zone-boundary point k = (0, 0, 0.5)", "conduction_bottom_at": "zone-boundary point k = (0.5, 0, 0.5)", "least_direct_gap_eV": 0.96, "least_direct_gap_at": "near k = (0.16, −0.09, 0.24)", "sizes_of_the_largest_moments_within_atomic_spheres_μB": {"Cd": 0.24, "F": 0.23}}, "ground_state": {"method": "r²SCAN", "program": "dft", "energy_above_hull_meV_per_atom": 28, "band_gap_eV": 0.0, "magnetic_order": "ferromagnetic", "kind_of_order_is_decided_in_this_method": false}, "notes_on_the_results": {"notes": ["Both edges belong to the minority spin.", "The structure was relaxed as a metal's, since r²SCAN leaves it no gap.", "The remaining notes are on the crystal's structure and ground state.", "Another structure of this formula, one from Alexandria in space group P2_1/c, lies 8 meV per atom below the crystal.", "The magnetic order is undecided, since the lowest states are too close to rank with confidence."]}, "run_times": {"this_property": ["HSE06 single point with band energies, 3 runs (10 atoms, 100 k-points, spin-polarised): from 34 s (bands at 15 k-points) to 1.8 min (bands at 14 k-points) on 16 vCPUs, summing to 3.2 min."]}}